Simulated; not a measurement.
{"formula": "Y2InGe", "space_group": "P2_1/m", "property": "optical response and colour of a metal", "method": {"name": "r²SCAN", "program": "dft", "known_error": "In our tests on 21 metals, its reflectance near 633 nm missed the measured one by 4 percentage points in the median, but by 19 to 28 in copper, TiN and AuAl₂, and in an earlier test by 38 in VN."}, "notes": ["The spectrum is that of independent particles, without local fields or spin–orbit coupling. The free electrons' damping isn't calculated, but taken as 0.1 eV. The transitions between bands are smeared by 0.1 eV, and their lifetimes, which would smooth peaks and dips, are left out.", "A reflectance is a flat surface's at normal incidence, and the colour is that of its mirror reflection in daylight. They and ε are means over polarisations. The film is free-standing and has that mean ε, and the sunlight is AM1.5G. The sphere is far smaller than the wavelength, and a value for a range is a mean over photon energy. The dip is the lowest clear local minimum from 390 to 750 nm, and its place is only rough.", "The lowest plasmon is taken as the first energy at which ε₁ rises through zero with an ε₂ under 2, or under 5 if that zero is sharp. The strongest peak of energy loss can lie far higher. Over 8 eV ε₁ often grazes zero, so the plasmon can be many eV wide, and another zero could have counted. Its energy hasn't been tested against measurement."], "structure": {"cell": {"a": 6.008, "b": 4.096, "c": 8.688, "beta": 107.62}, "sites": [["Y", "2e", 0.1906, 0.25, 0.4192], ["Y", "2e", 0.7216, 0.25, 0.9397], ["In", "2e", 0.6225, 0.25, 0.2922], ["Ge", "2e", 0.1228, 0.25, 0.7957]], "relaxed_in": "r²SCAN", "starting_structure": "a calculated one from the Alexandria database"}, "values": {"unscreened_plasma_energy_of_free_electrons_eV": 3.26, "least_unscreened_plasma_energy_over_polarisations_eV": 1.98, "polarisation_of_plasmon_and_onset": "in the direction in which the crystal conducts best", "lowest_plasmon_eV": 13.58, "interband_onset_eV": null, "reflectance_percent": {"450 nm": 45, "550 nm": 42, "633 nm": 40, "650 nm": 41}, "permittivity_at_633_nm": {"ε1": 5.7, "ε2": 12}, "dip_in_reflectance": {"wavelength_nm": 600, "reflectance_percent": 40}, "interband_ε2": {"0.5 eV": 27, "0.75 eV": 24, "1 eV": 15, "1.25 eV": 13, "1.5 eV": 13, "2 eV": 12, "3 eV": 12, "5 eV": 9.4}, "colour_CIELAB": {"L*": 71, "a*": -1, "b*": -3, "C*": 3}, "sunlight_absorbed_by_an_opaque_piece_percent": 53, "daylight_through_a_10_nm_film_percent": 32, "width_of_hyperbolic_range_eV": 0.0, "absorption_of_a_small_sphere_in_water_um2_per_um3": {"400 to 700 nm": 14, "700 to 1350 nm": 8.0}, "mean_interband_ε2_from_800_to_2500_nm": 18}, "ground_state": {"method": "r²SCAN", "program": "dft", "energy_above_hull_meV_per_atom": 49, "magnetic_order": "none"}, "notes_on_the_results": {"notes": ["The free electrons' plasma energy is 3.26 eV (4.6 along b, 2.6 at 15° from a and 2.0 at 32° from c). The plasmon is given for light polarised in the direction in which the crystal conducts best. That polarisation's ε₁ first rises through zero at 1.14 eV, but with an ε₂ of 9.9 that is too damped to count as a plasmon. The lowest zero that is sharp, or has little loss, is the plasmon at 13.58 eV.", "For light polarised in the direction in which the crystal conducts best, the ε₂ of the transitions between bands is already over 1 at 0.3 eV, the lowest energy that is looked at, so no onset is given. A clear window, in which it stays under 1 just above the plasmon, is looked for only where the plasmon lies under 5 eV.", "At 633 nm, by axis, ε is 2.2 + 14i along b, 6.2 + 10i at 35° from a and 8.6 + 13i at 17° from c. Depending on the polarisation, the reflectance runs from 35 to 45%, a contrast of 10 points.", "The absorption of a small sphere of it in water has no strong, clear peak between 0.5 and 5 eV, but rises to 49 μm² per μm³ by 5 eV. The sphere's plasmon needs ε₁ near −3.5 and a small ε₂.", "From 3.80 eV to 5.32 eV, ε₁ is negative for one polarisation and positive for another, and that is the widest of several such stretches. But to count as hyperbolic it has to be larger in size than ε₂ in both, and no such range is 0.05 eV wide. Within that stretch it comes nearest at 5.15 eV, where ε is −1.8 + 9.2i along b and 1.9 + 10i at 45° from c."]}, "run_times": {"this_property": ["r²SCAN single point with independent-particle optics (8 atoms, 288 k-points, 144-point k-mesh for the optics, 129 bands, k·p interpolation between the k-points): 95 s on 4 vCPUs (AMD EPYC)."]}}